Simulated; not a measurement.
{"formula": "MgMn5Se6", "space_group": "C2/m", "property": "band gap", "method": {"name": "HSE06, without phonons or spin–orbit coupling", "program": "dft", "known_error": "In our tests on eight chalcogenides of divalent manganese, HSE06 missed the measured gap by 0.3 eV on average, and was about 1 eV too narrow in the one oxide."}, "notes": ["Whether the gap is direct is judged in the zone of the magnetic cell, which is twice as large as the crystal's primitive cell and folds its bands.", "The remaining notes are on the crystal's structure and ground state.", "r²SCAN can choose the wrong magnetic order, or give one to a crystal that really has none."], "caution": "The crystal's structure or ground state is in some doubt; see the notes after the results.", "values": {"band_gap_eV": 2.22, "gap_type": "indirect", "least_direct_gap_eV": 2.51}, "structure": {"cell": {"a": 6.657, "b": 11.522, "c": 6.656, "beta": 109.42}, "sites": [["Mg", "2a", 0, 0, 0], ["Mn", "2d", 0, 0.5, 0.5], ["Mn", "4g", 0, 0.3337, 0], ["Mn", "4h", 0, 0.1671, 0.5], ["Se", "4i", 0.2509, 0, 0.7484], ["Se", "8j", 0.2496, 0.3327, 0.7501]], "relaxed_in": "r²SCAN", "starting_structure": "a calculated one from the Alexandria database"}, "ground_state": {"method": "r²SCAN", "program": "dft", "energy_above_hull_meV_per_atom": 39, "band_gap_eV": 1.62, "magnetic_order": "antiferromagnetic"}, "notes_on_the_results": {"notes": ["The remaining notes are on the crystal's structure and ground state.", "In its magnetic order, a distortion shifts atoms by up to 0.02 Å, which is averaged out in the structure that is given."]}, "run_times": {"this_property": ["HSE06 single point with band energies (24 atoms, 18 k-points, bands at 7 k-points, spin-polarised): 86 s on 32 vCPUs (AMD EPYC)."]}}